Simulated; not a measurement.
{"subject": "A step of wet etching: the Si–Si bond of SiF₃–Si(SiH₃)₂GeH₃, attacked in water by peracetic acid, as an oxidant, with 3 further water molecules", "context": "The cluster is a free molecule that stands for one site of SiGe, with no lattice to hold it. The etchant is met in mixtures of HF, H₂O₂ and acetic acid. Clusters and etchants are crossed systematically, so this needn't be a workable etch, and one step's rate isn't a film's etch rate.", "cluster_smiles": "F[Si:1](F)(F)[Si:2]([SiH3])([SiH3])[GeH3]", "etchant_smiles": "[OH:3][O:4]C(C)=O", "numbered_atoms": "1 is the centre, 2 leaves it, and 3 or an atom like it attacks, and parts from 4. Protons on N, O, S and halogens are free to move, so the names are of the starting forms.", "total_charge": 0, "method": {"search": "A learned potential (OrbMol-v2), with a correction for the solvent that we fitted to DFT, searched at random for the complexes, intermediates and saddles, with protons passing directly or by way of the other molecules. It kept only paths on which the named etchant breaks the named bond, though a water may bind the centre too, and which leave the cluster's other bonds whole. So an attack by another of the molecules, on another bond or on a capping group may be faster. Most of that search ran on a quicker network that we taught to copy the potential, which then refined the lowest. All structures are closed shells, so no path by way of radicals, or of the solid's own electrons and holes, was searched.", "structures_and_vibrations": "B3LYP-D4 in PySCF, in a C-PCM continuum of water with SMD's radii (but at least 2 Å for metals), then converged the lowest candidates, followed each saddle downhill to both its ends by relaxations in short steps, and gave the vibrations, by differences of its forces. Its basis is def2-SVP on H to F, and def2-TZVP on heavier atoms without the main groups' f functions, with diffuse functions on N, chalcogens and halogens. Every structure, vibration and energy here is from DFT or beyond. ", "energies": "Final energies are single points by PySCF, in the def2-TZVPD basis with density fitting, in SMD's continuum of water at 25 °C, with SMD18's radii for Br and I and at least 2 Å for each metal. Elements past Kr have def2's scalar-relativistic core potentials, and there is no other relativity, no spin–orbit coupling and no counterpoise correction. The second continuum is C-PCM, with 1.2 times the van der Waals radii (1.32 Å for H, and at least 2.4 Å for metals) and no surface tensions. The values in a vacuum are on the same structures. There most ions with two or more negative charges don't bind their last electrons, which only the basis holds in. CCSD(T) is a composite estimate of its basis limit in a vacuum, with ωB97M-V's solvation energy added: Hartree–Fock in quadruple zeta, MP2's correlation extrapolated from triple and quadruple zeta (both by PySCF), and Psi4's DLPNO-CCSD(T) less its local MP2 in triple zeta, with its normal cut-offs, but for a tight one on pairs and looser ones on triples. The bases are jun-cc-pV(n+d)Z for H, B to F and Al to Cl, cc-pwCVnZ for the d block, and aug-cc-pwCVnZ less its highest diffuse shell for the heavier p block, with core potentials from Cu on. The d block's outer cores and the heavier p block's d shells are correlated, and other cores are frozen. On 14 small reactions of ours, the local approximation was 0.014 eV (0.6% of their mean size) from canonical CCSD(T) on average, and at most 0.04 eV (3%), and bound every complex a little too weakly.", "charges_and_bond_orders": "Charges, Wiberg's bond orders (both in intrinsic atomic orbitals) and frontier levels are ωB97M-V's in SMD. Atoms are numbered by their lines in that point's own structure, and angles are in degrees.", "free_energies": "A free energy adds to each method's energy the zero-point and thermal terms of a rigid rotor and harmonic oscillator, with Grimme's free-rotor entropy for soft modes, at 1 mol/L. Each state is the lowest arrangement that was found for it, with no symmetry number or entropy of conformers, so values are for one bond. Changes of conformer and of hydrogen bonds, the moves of protons away from an intermediate's centre or within the reactants' and products' complexes, and a metal's uptake of water are all taken to be fast.", "barriers_and_rates": "The barrier is the largest rise in free energy along the path, from the separate reactants, their complex, or any intermediate that is reached before that rise's top. B3LYP-D4, with estimated thermal terms, judges which minima off the path are so reached. But where such a minimum seemed deep enough to raise the barrier, and its way in lay within about 30 kJ/mol of that top, ωB97M-V at 25 °C settles it for all methods. Every method's barrier is along the path that is lowest by ωB97M-V, which needn't be its own lowest. Rates are Eyring's, with no tunnelling or recrossing. The continuum is that of pure water at 25 °C at every temperature, which is a rough stand-in for a hot or concentrated bath, and its own entropy is counted in the energy. Bringing molecules together costs a gas's entropy here, so a barrier from the separate reactants probably grows too fast with temperature, by roughly 15 kJ/mol in 100 K, and these rates give no reliable activation energy."}, "known_errors": "These calculations missed their check against measurements, in every method. On 31 measured rates of molecules in water, ωB97M-V's barriers are 13 kJ/mol (17%) off on average, which is over a hundredfold in rate. It orders 49 of 53 clearly different pairs of molecules' rates rightly, but its differences are about as far off as the measured ones are large. Against 19 etch rates of Si, Ge and their compounds, each taken as one site's barrier, it's 27 kJ/mol (30%) off, and orders only 16 of 21 clear pairs rightly, so it doesn't predict selectivities. Its 22 activation energies are 30 kJ/mol (51%) too low on average. No molecule tested an oxidation, fluoride's attack on Si, or any bond of Si or Ge but Si–O, and nothing tested HfO₂, ZrO₂, a low-k film or any III–V compound but AlN. For Si–Si and Si–H bonds, ωB97M-V's barriers are 4 kJ/mol (5%) off on average against five etch rates of silicon, in baths with no oxidant. In our oxidations by peroxides, ωB97M-V is on average 14 kJ/mol (about 12% of the barrier) above CCSD(T) at 100 highest saddles whose O–O is over 1.7 Å, by up to 49, but on average level with it at 292 shorter ones. So a barrier with a long O–O is probably too high, and its choice between two mechanisms with unlike O–O lengths is unreliable. The products' complex is the lowest oxidised form that was found, which may lie further steps beyond the last saddle. In our own tests, three new searches in place of the one, with an earlier and less thorough way of following them up, moved 102 barriers by 4 kJ/mol (6%) on average, 13 of them by over 10, and by at most 26. Converging and vibrating the structures again in a triple-zeta basis on every atom moved 21 smaller cases' barriers by 1.2 kJ/mol (1.4%) on average, and by at most 4. The forces leave out the grid's response. Adding it, on a finer grid, moved 34 structures' free energies by 0.3 kJ/mol on average (0.4% of a typical barrier), and by at most 3.", "separate_reactants": {"about": "The zero of every level is the cluster alone at 1 mol/L, and the etchant together with its waters at 1 mol/L, each in the continuum.", "cluster": {"centre": "Si2", "centre's_charge": 1.72, "centre's_neighbours": [{"atoms": "Si2–Si5", "group": "Si(Ge)(Si)(Si), which leaves", "length_ang": 2.313, "bond_order": 0.93, "charge": -0.25}, {"atoms": "Si2–F1", "group": "F", "length_ang": 1.606, "bond_order": 0.65, "charge": -0.57, "hydrogen_bonds_accepted": 0, "angle_from_the_leaving_atom": 114}, {"atoms": "Si2–F3", "group": "F", "length_ang": 1.606, "bond_order": 0.65, "charge": -0.57, "hydrogen_bonds_accepted": 0, "angle_from_the_leaving_atom": 115}, {"atoms": "Si2–F4", "group": "F", "length_ang": 1.606, "bond_order": 0.65, "charge": -0.57, "hydrogen_bonds_accepted": 0, "angle_from_the_leaving_atom": 114}], "highest_filled_eV": -9.889, "lowest_empty_eV": 0.797, "imaginary_modes_counted_as_real_per_cm": ["20i"]}, "etchant_with_its_waters": {"molecules": "C₂H₄O₃ + 3 H₂O", "highest_filled_eV": -11.032}}, "mechanism": "oxidation in several steps", "lowest_path_found": [{"point": "the reactants' complex", "molecules": "GeSi₄H₉F₃ + C₂H₄O₃ + 3 H₂O", "free_energy_at_25_C_kJ_per_mol": {"ωB97M-V": 24.3, "PBE0-D3(BJ)": 31.5, "r²SCAN-D4": 25.5, "LC-ωPBE-D3(BJ)": 28.3, "ωB97M-V in C-PCM": 30.8}, "energy_without_thermal_terms_by_ωB97M-V_kJ_per_mol": -35.8, "centre": "Si2", "centre's_charge": 1.7, "centre's_neighbours": [{"atoms": "Si2–Si5", "group": "Si(Ge)(Si)(Si), which leaves", "length_ang": 2.319, "bond_order": 0.93, "charge": -0.23}, {"atoms": "Si2–F1", "group": "F", "length_ang": 1.607, "bond_order": 0.64, "charge": -0.57, "hydrogen_bonds_accepted": 0, "angle_from_the_leaving_atom": 115}, {"atoms": "Si2–F3", "group": "F", "length_ang": 1.614, "bond_order": 0.63, "charge": -0.58, "hydrogen_bonds_accepted": 0, "angle_from_the_leaving_atom": 111}, {"atoms": "Si2–F4", "group": "F", "length_ang": 1.605, "bond_order": 0.65, "charge": -0.57, "hydrogen_bonds_accepted": 0, "angle_from_the_leaving_atom": 118}]}, {"point": "saddle 1", "what": "Between the two ends of its descents, Si2–O9 forms and H26 moves from O9 to O15.", "unstable_mode_per_cm": "389i", "that_mode_mostly_changes": ["O15–H26", "O9–H26"], "free_energy_at_25_C_kJ_per_mol": {"ωB97M-V": 31.7, "PBE0-D3(BJ)": 34.8, "r²SCAN-D4": 25.1, "LC-ωPBE-D3(BJ)": 31.3, "ωB97M-V in C-PCM": 43.7}, "energy_without_thermal_terms_by_ωB97M-V_kJ_per_mol": -25.2, "centre": "Si2", "centre's_charge": 1.67, "centre's_neighbours": [{"atoms": "Si2–Si5", "group": "Si(Ge)(Si)(Si), which leaves", "length_ang": 2.332, "bond_order": 0.9, "charge": -0.23}, {"atoms": "Si2–F1", "group": "F", "length_ang": 1.659, "bond_order": 0.56, "charge": -0.61, "hydrogen_bonds_accepted": 0, "angle_from_the_leaving_atom": 98}, {"atoms": "Si2–F3", "group": "F", "length_ang": 1.625, "bond_order": 0.61, "charge": -0.58, "hydrogen_bonds_accepted": 0, "angle_from_the_leaving_atom": 123}, {"atoms": "Si2–F4", "group": "F", "length_ang": 1.623, "bond_order": 0.62, "charge": -0.58, "hydrogen_bonds_accepted": 0, "angle_from_the_leaving_atom": 122}, {"atoms": "Si2–O9", "group": "OH(O)", "length_ang": 2.11, "bond_order": 0.28, "charge": -0.41, "hydrogen_bonds_accepted": 0, "angle_from_the_leaving_atom": 89}], "other_changing_bonds": [{"atoms": "O9–H26", "length_ang": 1.17, "bond_order": 0.46}, {"atoms": "O15–H26", "length_ang": 1.253, "bond_order": 0.38}]}, {"point": "intermediate 1", "what": "an adduct", "molecules": "GeSi₄C₂H₁₂O₃F₃⁻ + H₃O⁺ + 2 H₂O", "free_energy_at_25_C_kJ_per_mol": {"ωB97M-V": 22.2, "PBE0-D3(BJ)": 24.8, "r²SCAN-D4": 8.6, "LC-ωPBE-D3(BJ)": 25.5, "ωB97M-V in C-PCM": 36.9}, "energy_without_thermal_terms_by_ωB97M-V_kJ_per_mol": -43.8, "centre": "Si2", "centre's_charge": 1.68, "centre's_neighbours": [{"atoms": "Si2–Si5", "group": "Si(Ge)(Si)(Si), which leaves", "length_ang": 2.362, "bond_order": 0.82, "charge": -0.22}, {"atoms": "Si2–F1", "group": "F", "length_ang": 1.64, "bond_order": 0.6, "charge": -0.59, "hydrogen_bonds_accepted": 0, "angle_from_the_leaving_atom": 133}, {"atoms": "Si2–F3", "group": "F", "length_ang": 1.726, "bond_order": 0.47, "charge": -0.61, "hydrogen_bonds_accepted": 1, "angle_from_the_leaving_atom": 90}, {"atoms": "Si2–F4", "group": "F", "length_ang": 1.637, "bond_order": 0.6, "charge": -0.6, "hydrogen_bonds_accepted": 0, "angle_from_the_leaving_atom": 120}, {"atoms": "Si2–O9", "group": "O(O)", "length_ang": 1.777, "bond_order": 0.55, "charge": -0.53, "hydrogen_bonds_accepted": 0, "angle_from_the_leaving_atom": 84}]}, {"point": "saddle 2", "what": "Between the two ends of its descents, Si5–O9 forms, Si2–Si5 breaks, O9–O10 breaks and H35 moves from O16 to O13.", "unstable_mode_per_cm": "417i", "that_mode_mostly_changes": ["O9–O10", "Si5–O9"], "free_energy_at_25_C_kJ_per_mol": {"ωB97M-V": 42.8, "PBE0-D3(BJ)": 35.2, "r²SCAN-D4": 4.1, "LC-ωPBE-D3(BJ)": 59.0, "ωB97M-V in C-PCM": 53.5}, "energy_without_thermal_terms_by_ωB97M-V_kJ_per_mol": -18.3, "centre": "Si2", "centre's_charge": 1.75, "centre's_neighbours": [{"atoms": "Si2–Si5", "group": "Si(Ge)(Si)(Si), which leaves", "length_ang": 2.419, "bond_order": 0.68, "charge": -0.17}, {"atoms": "Si2–F1", "group": "F", "length_ang": 1.632, "bond_order": 0.6, "charge": -0.6, "hydrogen_bonds_accepted": 0, "angle_from_the_leaving_atom": 122}, {"atoms": "Si2–F3", "group": "F", "length_ang": 1.674, "bond_order": 0.53, "charge": -0.62, "hydrogen_bonds_accepted": 0, "angle_from_the_leaving_atom": 89}, {"atoms": "Si2–F4", "group": "F", "length_ang": 1.645, "bond_order": 0.58, "charge": -0.58, "hydrogen_bonds_accepted": 1, "angle_from_the_leaving_atom": 132}, {"atoms": "Si2–O9", "group": "O(O)", "length_ang": 1.717, "bond_order": 0.62, "charge": -0.55, "hydrogen_bonds_accepted": 0, "angle_from_the_leaving_atom": 74}], "other_changing_bonds": [{"atoms": "Si5–O9", "length_ang": 2.551, "bond_order": 0.15}, {"atoms": "O9–O10", "length_ang": 1.624, "bond_order": 0.73}, {"atoms": "O13–H35", "length_ang": 1.567, "bond_order": 0.16}]}, {"point": "the products' complex", "molecules": "GeSi₄H₁₀O₂F₃⁻ + C₂H₄O₂ + H₃O⁺ + H₂O", "free_energy_at_25_C_kJ_per_mol": {"ωB97M-V": -488.8, "PBE0-D3(BJ)": -463.1, "r²SCAN-D4": -476.9, "LC-ωPBE-D3(BJ)": -484.3, "ωB97M-V in C-PCM": -467.0}, "energy_without_thermal_terms_by_ωB97M-V_kJ_per_mol": -566.0, "centre": "Si2", "centre's_charge": 1.98, "centre's_neighbours": [{"atoms": "Si2–Si5", "group": "Si(Ge)(O)(Si)(Si), which leaves", "length_ang": 3.052, "bond_order": 0, "charge": 0.52}, {"atoms": "Si2–F1", "group": "F", "length_ang": 1.689, "bond_order": 0.51, "charge": -0.63, "hydrogen_bonds_accepted": 0}, {"atoms": "Si2–F3", "group": "F", "length_ang": 1.754, "bond_order": 0.45, "charge": -0.6, "hydrogen_bonds_accepted": 1}, {"atoms": "Si2–F4", "group": "F", "length_ang": 1.635, "bond_order": 0.6, "charge": -0.6, "hydrogen_bonds_accepted": 0}, {"atoms": "Si2–O9", "group": "O(Si)", "length_ang": 1.674, "bond_order": 0.65, "charge": -0.98, "hydrogen_bonds_accepted": 1}, {"atoms": "Si2–O16", "group": "OH", "length_ang": 1.655, "bond_order": 0.74, "charge": -0.91, "hydrogen_bonds_accepted": 0}]}], "barrier": {"at_25_C_kJ_per_mol": {"ωB97M-V": 42.8, "PBE0-D3(BJ)": 35.2, "r²SCAN-D4": 25.5, "LC-ωPBE-D3(BJ)": 59.0, "ωB97M-V in C-PCM": 53.5}, "range_over_the_methods_kJ_per_mol": 33.5, "that_range_as_percent_of_ωB97M-V's_barrier": 78, "by_ωB97M-V_it_runs": "from the separate reactants to saddle 2", "its_parts_by_ωB97M-V_kJ_per_mol": {"energy_in_a_vacuum": 26.2, "the_continuum": -44.5, "zero_point_energy": 2.3, "thermal_enthalpy": -0.3, "minus_T_times_entropy": 59.1}, "the_same_rise_by_the_structures'_B3LYP-D4_kJ_per_mol": 30.0}, "rates": [{"celsius": 25, "barrier_by_ωB97M-V_kJ_per_mol": 42.8, "log10_of_the_rate_per_second_with_1_mol_per_L_of_etchant": {"ωB97M-V": 5.3, "PBE0-D3(BJ)": 6.6, "r²SCAN-D4": 8.3, "LC-ωPBE-D3(BJ)": 2.5, "ωB97M-V in C-PCM": 3.4}, "log10_of_the_dilute_rate_constant_from_the_separate_reactants_by_ωB97M-V_L_per_mol_s": 5.3}, {"celsius": 80, "barrier_by_ωB97M-V_kJ_per_mol": 53.8, "log10_of_the_rate_per_second_with_1_mol_per_L_of_etchant": {"ωB97M-V": 4.9, "PBE0-D3(BJ)": 6.0, "r²SCAN-D4": 7.5, "LC-ωPBE-D3(BJ)": 2.5, "ωB97M-V in C-PCM": 3.3}}], "net_reaction": {"about": "That bond's reaction with the neutral reagent, between separate molecules in the continuum with no explicit water, each at 1 mol/L but for water, which is pure. The path's own products may differ from these, as by taking up water. Against eight measured equilibria, ωB97M-V's net reactions are 28 kJ/mol (109%) too favourable for the four in which HF replaces a borate's OH, and 6 (47%) off on average for the rest.", "smiles": "CC(=O)OO + F[Si](F)(F)[Si]([SiH3])([SiH3])[GeH3] >> CC(=O)O + F[Si](F)(F)O[Si]([SiH3])([SiH3])[GeH3]", "free_energy_at_25_C_kJ_per_mol": {"ωB97M-V": -501.1, "PBE0-D3(BJ)": -476.1, "r²SCAN-D4": -483.7, "LC-ωPBE-D3(BJ)": -492.6, "CCSD(T)": -512.0, "ωB97M-V in C-PCM": -502.6}, "energy_without_thermal_terms_by_ωB97M-V_kJ_per_mol": -507.0}, "starts_in_the_search": 7468, "series": ["SiF₃ bound to a larger piece of Si or SiGe, in which what changes is the group that leaves", "SiF₃–Si(SiH₃)₂GeH₃ with each etchant"], "structures_ang": {"the separate cluster": ["F 0.516 -2.993 -0.996", "Si -0.674 -1.929 -0.809", "F -1.766 -2.699 0.082", "F -1.349 -1.820 -2.262", "Si 0.023 0.099 0.058", "Si -1.911 1.394 0.370", "Si 1.114 -0.390 2.079", "Ge 1.504 1.040 -1.581", "H -2.817 0.732 1.342", "H -2.616 1.566 -0.925", "H -1.513 2.725 0.894", "H 2.272 -1.282 1.822", "H 1.592 0.880 2.681", "H 0.175 -1.057 3.017", "H 0.736 1.273 -2.895", "H 2.679 0.077 -1.828", "H 2.037 2.382 -1.048"], "the reactants' complex": ["F 0.132 2.578 -0.515", "Si 0.263 2.172 1.034", "F 0.202 3.600 1.784", "F 1.794 1.733 1.234", "Si -1.376 0.741 1.832", "Si -0.345 -1.179 2.709", "Si -2.514 1.937 3.500", "Ge -2.845 0.269 -0.007", "O 0.650 -0.430 -0.285", "O 1.976 -0.911 -0.072", "C 2.876 -0.362 -0.917", "C 4.263 -0.790 -0.552", "O 2.578 0.391 -1.822", "O -0.814 -1.474 -3.854", "O -0.527 -2.464 -1.360", "O 0.188 0.975 -3.159", "H -0.535 -2.338 1.804", "H -0.970 -1.497 4.020", "H 1.104 -0.944 2.925", "H -3.625 1.104 4.030", "H -3.080 3.193 2.942", "H -1.597 2.277 4.619", "H -2.065 0.215 -1.329", "H -3.537 -1.085 0.238", "H -3.917 1.373 -0.097", "H 0.193 -1.244 -0.699", "H 4.828 -0.990 -1.472", "H 4.263 -1.670 0.104", "H 4.743 0.050 -0.024", "H -0.493 -0.557 -3.654", "H -1.739 -1.368 -4.121", "H 0.051 -3.241 -1.395", "H -0.662 -2.187 -2.306", "H 0.971 0.752 -2.608", "H -0.436 1.370 -2.530"], "saddle 1": ["F -3.550 -0.611 -0.813", "Si -1.956 -0.691 -0.360", "F -2.271 -0.862 1.225", "F -1.678 -2.120 -1.079", "Si -1.242 1.317 -1.305", "Si -3.166 2.506 -1.915", "Si -0.003 0.867 -3.251", "Ge 0.057 2.585 0.255", "O -0.021 -0.961 0.437", "O 0.951 -1.075 -0.604", "C 2.207 -0.799 -0.174", "C 3.181 -0.889 -1.305", "O 2.470 -0.522 0.977", "O 1.029 0.280 3.257", "O 0.105 -3.035 1.683", "O 0.098 -2.117 4.121", "H -2.781 3.840 -2.451", "H -4.064 2.714 -0.749", "H -3.920 1.782 -2.972", "H -0.294 -0.498 -3.760", "H 1.453 0.986 -2.996", "H -0.374 1.846 -4.307", "H -0.532 2.458 1.675", "H 1.520 2.114 0.272", "H 0.024 4.074 -0.149", "H 0.058 -1.969 1.025", "H 4.048 -1.478 -0.972", "H 3.524 0.132 -1.534", "H 2.734 -1.333 -2.202", "H 0.339 0.917 3.016", "H 1.426 0.011 2.401", "H 0.954 -3.479 1.522", "H 0.100 -2.759 2.660", "H -0.800 -2.040 4.479", "H 0.376 -1.190 3.895"], "intermediate 1": ["F 1.926 -0.256 -0.521", "Si 1.154 0.194 0.854", "F 1.548 -1.332 1.558", "F 2.250 0.962 1.797", "Si -1.072 -0.056 1.602", "Si -0.944 0.127 3.939", "Si -2.555 1.600 0.873", "Ge -1.985 -2.226 1.166", "O 0.539 1.683 0.105", "O 1.560 2.502 -0.550", "C 1.456 2.503 -1.884", "C 2.498 3.384 -2.506", "O 0.621 1.870 -2.508", "O -0.815 -0.398 -2.023", "O 1.236 -3.475 -0.090", "O 0.437 -2.533 -2.287", "H -0.074 -0.935 4.510", "H -2.291 0.000 4.560", "H -0.382 1.446 4.339", "H -2.133 2.941 1.356", "H -3.918 1.339 1.416", "H -2.666 1.647 -0.608", "H -1.154 -3.326 1.860", "H -3.421 -2.296 1.733", "H -2.057 -2.554 -0.338", "H 0.545 -4.036 0.298", "H 3.152 2.752 -3.127", "H 3.096 3.915 -1.756", "H 1.993 4.104 -3.167", "H -0.065 -1.603 -2.175", "H -0.297 0.439 -2.114", "H 1.373 -2.752 0.561", "H -1.536 -0.337 -2.668", "H 0.760 -2.903 -1.362", "H 1.223 -2.391 -2.844"], "saddle 2": ["F 2.850 0.259 2.142", "Si 1.657 -0.415 1.255", "F 1.683 -1.870 2.081", "F 2.402 -1.071 -0.057", "Si -0.675 -0.152 1.841", "Si -0.660 -0.056 4.187", "Si -1.827 1.718 1.051", "Ge -1.832 -2.149 1.176", "O 1.123 1.005 0.450", "O 2.248 1.827 -0.385", "C 1.964 1.891 -1.662", "C 2.931 2.760 -2.423", "O 1.012 1.332 -2.210", "O 1.018 -2.678 -1.953", "O -2.807 -0.673 -2.628", "O -0.489 -0.647 -1.525", "H 0.134 1.107 4.669", "H -0.070 -1.290 4.771", "H -2.045 0.088 4.715", "H -1.177 2.974 1.513", "H -3.228 1.724 1.562", "H -1.891 1.736 -0.432", "H -0.889 -3.148 0.475", "H -2.449 -2.862 2.401", "H -2.982 -1.810 0.203", "H -3.074 0.177 -3.015", "H 3.251 2.222 -3.327", "H 3.800 3.043 -1.816", "H 2.391 3.669 -2.735", "H 0.043 -1.488 -1.757", "H 1.709 -2.440 -1.308", "H -3.438 -0.830 -1.906", "H 0.627 -3.499 -1.611", "H -1.386 -0.624 -2.010", "H 0.077 0.170 -1.732"], "the products' complex": ["F -3.100 -0.950 -0.617", "Si -1.727 -1.049 -1.596", "F -0.306 -1.210 -2.612", "F -1.800 -2.681 -1.549", "Si -1.057 0.020 1.184", "Si -2.641 1.747 1.379", "Si 0.945 0.716 2.199", "Ge -1.805 -1.956 2.324", "O -0.765 -0.304 -0.445", "O 2.683 0.804 -1.009", "C 2.003 1.797 -1.281", "C 2.585 3.160 -1.478", "O 0.691 1.753 -1.398", "O 1.953 -1.616 -1.463", "O 1.567 -3.031 0.621", "O -2.494 -0.189 -2.784", "H -2.402 2.512 2.634", "H -2.504 2.682 0.230", "H -4.035 1.235 1.410", "H 2.010 -0.317 2.102", "H 1.468 1.989 1.636", "H 0.632 0.936 3.636", "H -3.341 -2.005 2.447", "H -1.205 -2.025 3.744", "H -1.347 -3.215 1.553", "H 1.078 -1.528 -1.943", "H 3.675 3.103 -1.574", "H 2.324 3.774 -0.600", "H 2.138 3.638 -2.361", "H 2.223 -0.665 -1.208", "H 1.817 -2.547 1.426", "H 1.788 -2.165 -0.603", "H 0.624 -3.236 0.739", "H -1.971 -0.047 -3.586", "H 0.298 0.869 -1.155"]}, "run_times": ["search by a learned potential (OrbMol-v2) plus a model of solvation (35 atoms): 1,191 s on 32 vCPUs (Intel Xeon).", "convergence of saddles, with the descents to their ends, by B3LYP-D4 in C-PCM water, in PySCF, 2 runs (35 atoms): 1,157 to 2,073 s each on 16 vCPUs (AMD EPYC).", "relaxation of the lowest candidates by B3LYP-D4 in C-PCM water, in PySCF, 4 runs (35 atoms): 226 to 2,182 s each on 16 vCPUs (AMD EPYC, Intel Xeon).", "vibrations by B3LYP-D4 in C-PCM water, in PySCF, 10 runs (35 atoms): 743 to 1,516 s each on 32 vCPUs (AMD EPYC, Intel Xeon).", "def2-TZVPD single points in PySCF, in four functionals in SMD water, and in ωB97M-V also in C-PCM and a vacuum, 6 runs (35 atoms): 1,525 to 2,243 s each on 8 vCPUs (AMD EPYC, Intel Xeon).", "search by a learned potential (OrbMol-v2) plus a model of solvation, 3 runs (17 to 18 atoms): 31 to 634 s each on 16 vCPUs (AMD EPYC).", "relaxation of the lowest candidates by B3LYP-D4 in C-PCM water, in PySCF, 2 runs (17 to 18 atoms): 64 to 783 s each on 8 vCPUs (AMD EPYC, Intel Xeon).", "vibrations by B3LYP-D4 in C-PCM water, in PySCF, 3 runs (17 to 18 atoms): 214 to 447 s each on 16 vCPUs (AMD EPYC).", "relaxation of the lowest candidates by B3LYP-D4 in C-PCM water, in PySCF, 3 runs (8 to 18 atoms): 30 to 246 s each on 4 vCPUs (AMD EPYC).", "search by a learned potential (OrbMol-v2) plus a model of solvation, 2 runs (8 to 9 atoms): 22 to 279 s each on 4 vCPUs (AMD EPYC).", "vibrations by B3LYP-D4 in C-PCM water, in PySCF, 2 runs (8 to 9 atoms): 50 to 58 s each on 4 vCPUs (AMD EPYC).", "def2-TZVPD single points in PySCF, in four functionals in SMD water, and in ωB97M-V also in C-PCM and a vacuum, 5 runs (8 to 18 atoms): 44 to 432 s each on 4 vCPUs (AMD EPYC)."]}